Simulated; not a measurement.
{"formula": "C14H18N2O", "space_group": "P-1", "property": "effective masses", "method": {"name": "r²SCAN+rVV10 without spin–orbit coupling or phonons, as the bare bands' conductivity masses, averaged over each edge's carriers at 300 K", "program": "The DFT code and BoltzTraP2 26.3.1"}, "notes": ["A carrier's mass is the harmonic mean over directions.", "The distance to the next band is the least at one k-point, among the states within 0.1 eV of the edge.", "A density-of-states mass gives the effective density of states at 300 K, and can lie under the conductivity mass where a band isn't parabolic.", "Values are capped at 50 mₑ. A heavier mass is only rough, and the interpolation's noise can make it far too light.", "Coordinates of k are in the reciprocal axes of the conventional cell.", "The remaining notes are on the crystal's structure and ground state.", "In a crystal of molecules, the gap in r²SCAN+rVV10 was typically 35 to 45% narrower than by G₀W₀ in our tests."], "values": {"electron_mass_mₑ": 17, "electron_masses_by_direction_mₑ": {"at 7° from a": 11, "at 5° from the normal to the ac plane": 16, "at 6° from the normal to the ab plane": 38}, "electron_density_of_states_mass_mₑ": 9.7, "effective_density_of_conduction_states_at_300_K_per_cm3": 7.6e+20, "conduction_bottom_at": "near k = (0.4, 0.14, −0.09)", "distance_to_the_next_conduction_band_eV": 0.0, "hole_mass_mₑ": 4.6, "hole_masses_by_direction_mₑ": {"along a": 1.6, "at 6° from the normal to the ac plane": 42, "normal to the ab plane": "over 50"}, "hole_density_of_states_mass_mₑ": 5.4, "effective_density_of_valence_states_at_300_K_per_cm3": 3.2e+20, "valence_top_at": "zone-boundary point k = (0.5, −0.5, 0)", "distance_to_the_next_valence_band_eV": 0.12}, "structure": {"cell": {"a": 4.506, "b": 10.692, "c": 12.555, "alpha": 94.95, "beta": 93.28, "gamma": 103.3}, "sites": [["C", "2i", -0.0085, 0.1827, 0.4005], ["C", "2i", 0.0498, 0.3623, 0.8741], ["C", "2i", 0.0948, 0.7095, 0.035], ["C", "2i", 0.0856, 0.8516, 0.05], ["C", "2i", 0.107, 0.7006, 0.2345], ["C", "2i", 0.0995, 0.8431, 0.2514], ["C", "2i", 0.1958, 0.7401, 0.6477], ["C", "2i", 0.2504, 0.6325, 0.5876], ["C", "2i", 0.2376, 0.9167, 0.1588], ["C", "2i", 0.2687, 0.9043, 0.3574], ["C", "2i", 0.3169, 0.7689, 0.7545], ["C", "2i", 0.4224, 0.5554, 0.6332], ["C", "2i", 0.453, 0.4135, 0.2613], ["C", "2i", 0.506, 0.3062, 0.2011], ["H", "2i", 0.0002, 0.3506, 0.7006], ["H", "2i", 0.0173, 0.3358, 0.0429], ["H", "2i", 0.04, 0.4639, 0.8848], ["H", "2i", 0.1376, 0.1483, 0.7455], ["H", "2i", 0.1536, 0.1406, 0.9565], ["H", "2i", 0.1086, 0.2186, 0.4798], ["H", "2i", 0.157, 0.6103, 0.5046], ["H", "2i", 0.2151, 1.0163, 0.1704], ["H", "2i", 0.1969, 0.9035, -0.0141], ["H", "2i", 0.2937, 0.3624, 0.8764], ["H", "2i", 0.3337, 0.7025, 0.0342], ["H", "2i", 0.2685, 0.8507, 0.8013], ["H", "2i", 0.3463, 0.6938, 0.2399], ["H", "2i", 0.3358, 0.0596, 0.4725], ["H", "2i", 0.3135, 0.472, 0.2265], ["H", "2i", 0.4098, 0.2816, 0.1189], ["H", "2i", 0.4833, 0.9198, 0.1619], ["H", "2i", 0.4612, 0.4711, 0.5867], ["O", "2i", 0.4545, 0.8555, 0.4056], ["N", "2i", 0.0223, 0.0771, 0.3503], ["N", "2i", 0.2138, 0.0163, 0.401]], "relaxed_in": "r²SCAN+rVV10", "starting_structure": "a measured one from the Crystallography Open Database"}, "ground_state": {"method": "r²SCAN+rVV10", "program": "dft", "energy_above_hull_meV_per_atom": 147, "magnetic_order": "none"}, "notes_on_the_results": {"notes": ["Holes, whose edge lies at the zone-boundary point k = (0.5, −0.5, 0): 1.58 mₑ along a, 42.1 at 6° from the normal to the ac plane and 14000 normal to the ab plane, with a harmonic mean of 4.58. Their density-of-states mass, with all bands and valleys, is 5.42 mₑ. At the edge's own wavevector, the next band lies 0.15 eV lower. Among the states within 0.1 eV of the edge, that vertical distance falls to about 0.12 eV.", "The remaining notes are on the crystal's structure and ground state.", "Its volume ends 8% smaller than in the measured structure from which it began. The calculation leaves out thermal and zero-point expansion."], "on_the_method": {"known_error": "We have no test on crystals of molecules or on bands as narrow as its electrons' and holes', whose masses depend strongly on the functional, and whose real carriers often hop as small polarons."}}, "run_times": {"this_property": ["r²SCAN+rVV10 single point with band energies, 5 runs (70 atoms, 20 k-points): from 5 s (bands at 1 k-point) to 79 s (bands at 320 k-points) on 16 vCPUs, summing to 3.1 min.", "BoltzTraP2, band interpolation and Boltzmann transport (70 atoms, 4 bands, 178 irreducible k-points): 3 s on 4 vCPUs (AMD EPYC).", "Together these used 50 vCPU-minutes."]}}